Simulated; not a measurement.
{"formula": "K4MgU3N8", "space_group": "R-3m", "property": "electric field gradients and quadrupole couplings", "method": {"name": "r²SCAN", "program": "dft", "known_error": "In our tests on 74 crystals, 83 quadrupole couplings of various elements lay typically 10% from the measured ones, and within 25% four times in five, though small ones can be far off."}, "notes": ["The gradients are for atoms at rest. Vzz is the tensor's principal value of largest size. A coupling is the size of eQVzz/h, for the isotope's tabulated quadrupole moment Q (Stone, IAEA, INDC(NDS)-0833, 2021). A site's number counts its element's sites in the structure's order. The gradients are calculated with harder PAW data than usual, which can change the gradients at elements other than U by about a tenth.", "Spin–orbit coupling is left out, which can move the gradients at and beside U. In our tests it moved some heavy elements' by next to nothing, and Bi's in Bi₂Se₃ by over half.", "The remaining notes are on the crystal's structure and ground state.", "In our tests against measurement, r²SCAN bound U₂N₃ too strongly, by 0.12 to 0.15 eV per atom, though it had UN's formation energy right.", "The gap in r²SCAN is typically 20 to 30% too narrow, by our tests.", "With spin–orbit coupling a gap in r²SCAN is usually too narrow, so it needn't be nearer the real one than the gap without."], "values": {"sites": {"K1": {"Vzz_1e21_V_per_m2": -6.12, "asymmetry": 0.0, "isotope": "39K", "quadrupole_coupling_size_MHz": 8.92, "highest_NQR_line_MHz": 4.46}, "K2": {"Vzz_1e21_V_per_m2": -4.87, "asymmetry": 0.12, "isotope": "39K", "quadrupole_coupling_size_MHz": 7.09, "highest_NQR_line_MHz": 3.56}, "Mg": {"Vzz_1e21_V_per_m2": 1.19, "asymmetry": 0.0, "isotope": "25Mg", "quadrupole_coupling_size_MHz": 5.71, "highest_NQR_line_MHz": 1.71}, "U": {"Vzz_1e21_V_per_m2": 77.9, "asymmetry": 0.68, "Vzz_axis": "at 65° to its shortest bond (to N)"}, "N1": {"Vzz_1e21_V_per_m2": 1.12, "asymmetry": 0.0, "isotope": "14N", "quadrupole_coupling_size_MHz": 0.555, "highest_NQR_line_MHz": 0.416}, "N2": {"Vzz_1e21_V_per_m2": 1.16, "asymmetry": 0.75, "isotope": "14N", "quadrupole_coupling_size_MHz": 0.575, "highest_NQR_line_MHz": 0.539}}}, "structure": {"cell": {"a": 6.91, "c": 18.956}, "sites": [["K", "3a", 0, 0, 0], ["K", "9e", 0.5, 0, 0], ["Mg", "3b", 0, 0, 0.5], ["U", "9d", 0.5, 0, 0.5], ["N", "6c", 0, 0, 0.2222], ["N", "18h", 0.1535, 0.8465, 0.1129]], "relaxed_in": "r²SCAN", "starting_structure": "a calculated one from the Alexandria database"}, "ground_state": {"method": "r²SCAN", "program": "dft", "energy_above_hull_meV_per_atom": 14, "magnetic_order": "none"}, "run_times": {"this_property": ["r²SCAN single point with electric field gradients (16 atoms, 196 k-points, 800 eV cutoff): 69 s on 4 vCPUs (AMD EPYC)."]}}